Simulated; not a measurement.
{"formula": "Nd2AlO3N", "space_group": "I4mm", "property": "band gap under pressure", "method": {"name": "r²SCAN, from cells of slightly less and more volume with the shape and atoms relaxed, at 0 K", "program": "our DFT code", "known_error": "In our tests of r²SCAN on nine mostly stiff crystals without moments, the gap's dE/d ln V was on average 1.0 eV from the measured one and its dE/dP 7 meV per GPa, though a soft crystal's error per GPa can be many times that; none of those tests used our PAW files with 4f in the core."}, "notes": ["With 4f held in the core, the band edges are those of the other electrons, and the real crystal may have a 4f level between them.", "The remaining notes are on the crystal's structure and ground state.", "Nd is calculated as trivalent, with its 4f electrons held in the core, so their moment and levels are left out. Its PAW file is pslibrary's, regenerated with an added f projector that was set by agreement with VASP.", "The gap in r²SCAN is typically 20 to 30% too narrow, by our tests."], "caution": "Some of these results are doubtful; see the notes after them.", "values": {"gap_slope_with_pressure_meV_per_GPa": -3.6, "gap_slope_with_log_volume_eV": 0.69, "least_direct_gap_slope_with_log_volume_eV": 0.99, "hydrostatic_bulk_modulus_GPa": 191}, "structure": {"cell": {"a": 3.711, "c": 12.541}, "sites": [["Nd", "2a", 0, 0, 0], ["Nd", "2a", 0, 0, 0.2881], ["Al", "2a", 0, 0, 0.6504], ["O", "2a", 0, 0, 0.4788], ["O", "4b", 0, 0.5, 0.1382], ["N", "2a", 0, 0, 0.811]], "relaxed_in": "r²SCAN", "starting_structure": "a measured one from the Crystallography Open Database"}, "ground_state": {"method": "r²SCAN", "program": "our DFT code", "energy_above_hull_meV_per_atom": 22, "band_gap_eV": 1.39, "magnetic_order_without_4f_moments": "none"}, "notes_on_the_results": {"notes": ["With 2% less and more volume (steps of 0.02 in ln V), and the shape and atoms relaxed, the pressure changes by +3.99 and −3.66 GPa, which is a bulk modulus of 191 GPa. Each 1% of volume changes a by 0.33% and c by 0.34%.", "The r²SCAN gap changes by −14 meV when squeezed and by +13 meV when stretched, so dE/d ln V is 0.69 eV and dE/dP is −3.6 meV per GPa.", "The least direct gap changes by −21 meV when squeezed and by +19 meV when stretched, so its dE/d ln V is 0.99 eV and its dE/dP is −5.2 meV per GPa.", "A slope of under 1 eV in the volume is within the method's error, so even its sign is unsure."]}, "run_times": {"this_property": ["Our DFT code, r²SCAN relaxation in a fixed cell, 5 runs (7 atoms, 400 k-points): from 18 s (2 steps) to 35 s (6 steps) on 4 vCPUs (AMD EPYC), summing to 2.3 min.", "Our DFT code, r²SCAN single point with band energies, 3 runs (7 atoms, 100 k-points, bands at 49 k-points): 10 to 11 s each on 4 vCPUs (AMD EPYC), summing to 31 s.", "Together these used 11 vCPU-minutes."]}}